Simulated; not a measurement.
{"formula": "Ca2PtAu3Sn4", "space_group": "P-4m2", "property": "orbital make-up of the electronic states", "method": {"name": "r²SCAN, with Löwdin's projections of the states", "program": "our DFT code", "known_error": "In our tests on 61 crystals, our DFT code and VASP agreed within 0.05 eV on a centre and 1 point on a share nine times in ten, but another choice of orbitals often changes a share by 10 to 60% of itself, and typically moves a centre by 0.1 eV, or by 0.3 for an early metal's d and 0.7 for a metal's p."}, "notes": ["Our DFT code projects the states on free atoms' orbitals, made orthogonal by Löwdin's method, and our own script averages over energy, so counts and shares are approximate.", "A shell's centre is the mean energy of the middle 80% of its filled states, over all its element's atoms, and its marks are the means around their 10% and 90% points. Its count includes its share of the bonds, so a formally empty shell has one too.", "Energies are from the Fermi level, and states are counted down to −12 eV, or −17 for Sn 5s and Sn 5p. A shell may have gaps between its marks, so its centre is a mean and needn't be a level. Weight in a distant band can pull a mark far out, and the centre too.", "Densities of states are of both spins, and are converged to about 5%, except beside narrow peaks and in dips. Those at the Fermi level are averaged over about 0.1 eV, so beside a steep edge they take in its tail.", "The rest of the states lies in shells that aren't named, such as most elements' outer s, or in no orbital, as between the atoms. Most metals' empty p shells aren't projected on, so their neighbours' counts and shares take in part of that weight.", "The empty d shell of Ca is projected on for the shares, and not for the counts.", "The d shell of Ca is wide enough to take in part of the neighbours' states, so its weight at the Fermi level can be too high.", "These states are calculated without spin–orbit coupling, which would split Au 5d, Pt 5d and Sn 5p."], "values": {"filled_shells": {"Pt 5d": {"electrons_per_atom": 9.2, "centre_eV": -3.18, "lower_mark_eV": -4.8, "upper_mark_eV": -1.5}, "Au 5d": {"electrons_per_atom": 9.7, "centre_eV": -5.2, "lower_mark_eV": -6.2, "upper_mark_eV": -3.7}, "Sn 5s": {"electrons_per_atom": 1.6, "centre_eV": -7.6, "lower_mark_eV": -10.0, "upper_mark_eV": -2.1}, "Sn 5p": {"electrons_per_atom": 3.1, "centre_eV": -3.31, "lower_mark_eV": -6.7, "upper_mark_eV": -0.5}}, "states_at_the_fermi_level_per_eV_per_atom": 0.42, "mean_states_per_eV_per_atom_in_ranges_from_the_fermi_level": {"−1.5 to 0 eV": 0.45, "−0.3 to 0 eV": 0.45, "0 to 0.3 eV": 0.38, "0 to 1.5 eV": 0.32}, "shares_at_the_fermi_level_percent": {"Sn 5p": 46, "Ca 3d": 16, "Pt 5d": 9, "Sn 5s": 8, "Au 5d": 7, "the rest": 13}, "states_at_the_fermi_level_per_eV_per_atom_of_its_element": {"Ca 3d": 0.35, "Pt 5d": 0.4, "Au 5d": 0.1, "Sn 5s": 0.082, "Sn 5p": 0.49}}, "structure": {"cell": {"a": 4.577, "c": 11.375}, "sites": [["Ca", "2g", 0, 0.5, 0.2283], ["Pt", "1a", 0, 0, 0], ["Au", "1b", 0.5, 0.5, 0], ["Au", "2g", 0, 0.5, 0.6433], ["Sn", "1c", 0.5, 0.5, 0.5], ["Sn", "1d", 0, 0, 0.5], ["Sn", "2g", 0, 0.5, 0.8749]], "relaxed_in": "r²SCAN", "starting_structure": "a calculated one from the Alexandria database"}, "ground_state": {"method": "r²SCAN", "program": "our DFT code", "energy_above_hull_meV_per_atom": 86, "magnetic_order": "none"}, "notes_on_the_results": {"notes": ["Within 1.5 eV of the Fermi level the density of states, per eV and atom and averaged over about 0.1 eV, is highest (0.55) at the lower end of that range. Within 1.5 eV of the Fermi level it is lowest (0.13) at +1.45 eV."]}, "run_times": {"this_property": ["Our DFT code, r²SCAN single point with density of states, 2 runs (10 atoms, 192 k-points, 1,176-point k-mesh for the density of states): 35 s each on 16 vCPUs (AMD EPYC).", "Of these, the runs added for the analysis of the shells (methods run: r²SCAN) used 9.3 vCPU-minutes.", "Of these, the runs added for the analysis of the Fermi level (methods run: r²SCAN) used 9.3 vCPU-minutes.", "A calculation may also rest on runs that weren't added for it."]}}